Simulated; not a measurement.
{"material": "amorphous Zr₆₀Bi₄₀ oxide", "nominal_atomic_percent": {"Bi": 14.29, "O": 64.29, "Zr": 21.43}, "how_its_cells_were_made": "The learned potential PET-MAD-S 1.6 cooled 6 melts of about 98 atoms (starting temperature 4000 to 4300 K) at 87 to 95 K/ps, with its pressure corrected to DFT's, to 45% of their starting temperature, and then to 300 K in a few ps. VASP, in r²SCAN+rVV10 without spin, then relaxed each glass's atoms and volume at 0 K. Springs kept the hot anions from pairing. So fast a quench leaves more disorder than a real glass has, and the composition may really crystallise or unmix.", "cell": "Number 2 of 6. One cell's values scatter about the glass's.", "atoms_in_the_cell": {"Bi": 14, "O": 63, "Zr": 21}, "structure": {"method": "A learned potential's quench, last relaxed in r²SCAN+rVV10 by our DFT code.", "cubic_cell_side_angstrom": 11.145, "positions_angstrom": {"Bi": [[8.15, 2.39, 9.76], [10.62, 11.0, 4.64], [2.13, 1.99, 6.08], [2.69, 1.69, 2.31], [10.68, 4.63, 7.19], [4.83, 2.34, 8.08], [5.09, 4.72, 0.11], [2.43, 9.48, 3.16], [7.7, 9.92, 7.12], [11.01, 3.69, 3.17], [10.74, 0.66, 0.88], [5.3, 1.05, 0.37], [8.7, 6.26, 9.6], [0.66, 3.95, 10.65]], "O": [[6.9, 8.84, 9.09], [10.69, 4.75, 1.16], [6.84, 4.01, 5.58], [5.65, 3.36, 1.66], [2.27, 5.12, 0.14], [1.17, 5.54, 3.29], [3.21, 0.09, 6.04], [10.25, 1.88, 10.16], [8.91, 10.75, 8.74], [0.57, 9.91, 8.17], [3.37, 6.59, 9.18], [9.05, 2.94, 2.18], [4.44, 2.34, 5.22], [6.96, 9.14, 0.89], [3.22, 7.29, 5.24], [4.44, 4.41, 7.57], [0.85, 2.43, 1.37], [7.08, 7.87, 3.28], [10.03, 7.98, 8.56], [1.49, 10.96, 1.93], [6.24, 6.15, 9.17], [8.24, 4.31, 10.75], [6.75, 3.09, 7.92], [4.56, 8.15, 11.0], [7.15, 6.73, 5.85], [3.39, 0.43, 10.85], [4.06, 11.07, 3.22], [10.52, 8.42, 2.94], [6.21, 0.26, 9.77], [5.05, 2.68, 10.17], [7.88, 0.79, 0.64], [0.13, 1.0, 6.35], [9.55, 9.51, 0.19], [10.27, 6.47, 6.08], [1.49, 1.7, 4.05], [6.76, 0.64, 6.33], [10.65, 5.3, 9.3], [9.44, 3.81, 5.39], [6.31, 1.62, 3.65], [1.75, 7.64, 7.32], [8.38, 5.2, 7.73], [1.15, 9.39, 5.45], [7.27, 4.78, 3.28], [4.96, 5.65, 4.38], [2.03, 7.6, 2.02], [4.11, 6.19, 1.48], [1.73, 4.69, 6.69], [3.46, 4.0, 3.21], [9.69, 5.59, 3.28], [9.12, 6.91, 1.19], [1.69, 1.26, 8.5], [0.47, 10.93, 10.34], [8.73, 10.58, 2.9], [4.97, 7.07, 7.05], [4.44, 8.08, 3.12], [0.43, 7.22, 0.02], [5.01, 9.47, 5.54], [2.0, 8.9, 10.29], [6.68, 6.04, 0.94], [9.61, 9.68, 6.03], [3.78, 9.49, 8.26], [8.94, 1.34, 4.63], [9.27, 2.15, 7.74]], "Zr": [[5.08, 7.88, 9.05], [3.04, 6.04, 7.19], [5.69, 7.68, 1.58], [5.51, 7.57, 4.89], [8.02, 1.3, 2.7], [10.85, 0.72, 8.38], [11.02, 8.25, 6.77], [8.41, 5.45, 4.85], [2.99, 9.15, 6.37], [2.46, 10.69, 9.42], [5.03, 0.42, 4.93], [5.43, 3.69, 3.77], [7.71, 10.19, 10.44], [0.01, 6.76, 2.01], [8.66, 8.72, 2.18], [11.08, 8.87, 10.06], [8.05, 2.4, 6.16], [8.4, 4.99, 1.59], [3.14, 6.03, 3.31], [6.36, 5.3, 7.32], [2.61, 7.09, 11.11]]}}, "density": {"method": "The volume that VASP's r²SCAN+rVV10 gave after the learned potential's quench.", "known_error": "It was 4% from the measured density (root mean square) in 45 oxide glasses and dense films.", "g_per_cm3": 7.02}, "thermal_conductivity": {"method": "Calculated by the harmonic theory of Allen and Feldman, in r²SCAN+rVV10 without spin, by our plane-wave PAW DFT code. That relaxed the cell's atoms again at its volume, to 0.003 eV/Å, and found its force constants by perturbation theory, at 500 eV and Γ. They were interpolated to 4×4×4 wavevectors, with the long-ranged forces of the Born charges. A mode's diffusivity sums its couplings to the others by the heat flux, and we gave that sum's delta function a Gaussian's standard deviation of 1 meV, which is four spacings of the lower half of the modes. The modes have Bose–Einstein statistics, and the structure is frozen at every temperature. Anharmonicity, the long free paths of sound waves, any electrons' heat and a film's interfaces are left out.", "known_error": "It usually reads low, and it failed its check on films. For about 55 bulk oxide glasses at room temperature, it gave a median 0.8 of the measured value, and 0.65 to 1.1 for eight in ten. About a quarter of those were measured as diffusivities, which we multiplied by our own heat capacities. For 19 oxide and nitride films the median was 0.8 too, but that range was 0.5 to 1.6, and it predicted the changes between one laboratory's films no better than assuming none. In–Zn and In–Ga–Zn oxides read 0.45 to 0.75, and no oxide of Hf or Zr could be checked. Other temperatures are nearly unchecked, and the cold values can be much lower still, as Si₃N₄'s was at 100 K.", "cautions": ["Some of these results are doubtful; see the notes after them."], "at_300_k_w_per_m_k": 0.748, "along_x_y_and_z_at_300_k_w_per_m_k": [0.788, 0.76, 0.698], "by_temperature_w_per_m_k": {"100 K": 0.356, "150 K": 0.508, "200 K": 0.618, "250 K": 0.695, "300 K": 0.748, "400 K": 0.813, "500 K": 0.848, "600 K": 0.868}, "notes_on_the_results": {"cautions": ["In this cell, the Bragg reflections are near or over our limit for a glass, so there may be some crystalline order."]}}, "dielectric_response": {"method": "Perturbation theory in r²SCAN+rVV10 by our DFT code, on a shifted 2×2×2 mesh, with the ions' part from the harmonic modes at Γ. One soft mode can dominate that part in a cell.", "known_error": "These weren't themselves checked against measurements. In 356 oxide cells both constants were a median 2% above those of a method in VASP, whose static constant erred by about 25% against measured oxides. That one was 1.6 to 1.8 times too high for five of nine films with much La or Zr, and only 0.4 to 0.6 of the four highest measured constants, those of Nb₂O₅, SrTa₂O₆, LaLuO₃ and a bismuth borate.", "electronic_dielectric_constant": 5.13, "static_dielectric_constant": 24.2, "mean_born_charges_e": {"Bi": 4.24, "O": -2.69, "Zr": 5.24}}, "run_times": ["r²SCAN+rVV10 relaxation, perturbation theory with a field and Allen–Feldman sums in our DFT code (98 atoms): 659 s on 16 vCPUs (AMD EPYC)."]}